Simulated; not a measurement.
{"formula": "TiFeCuAl", "space_group": "F-43m", "property": "magnetic ground state among collinear orders", "method": {"name": "r²SCAN", "program": "dft", "known_error": "On metals of V to Ni other than oxides and halides in our tests, it told rightly whether a magnet has a net moment or is an antiferromagnet in 82 of 96, made strong magnets' net moments 14% too large on average, and gave moments to 13 of 22 that have no magnetic order. Its competing phases and elements may have used any of our builds. Put on one zero, their energies agreed within 0.13 meV per atom in nine of ten, but about one magnetic run in fifty ended in another state."}, "notes": ["The moments are spins alone, and a site's is that within a sphere whose radius is about 0.4 of its atom's shortest bond.", "r²SCAN puts the magnetic metals Cr, Fe and Co too low in energy beside many of their compounds, so one that has been made can seem unstable, most of all where that element is among its competing phases.", "Plain r²SCAN's moments in the antiferromagnetic metals that we tested were about right where the measured ones are large, but 1 to 2 μB too high where those are about 2 μB or less. Plain r²SCAN also gives moments, small or large, to many metals that have no magnetic order."], "caution": "Some of these results are doubtful; see the notes after them.", "values": {"magnetic_order": "antiferromagnetic", "kind_of_order_is_decided_in_this_method": true, "net_moment_μB_per_formula_unit": 0.0, "site_moments_μB": {"Fe": [1.83, -1.83]}, "list_of_orders": [{"order": "the ground state's order (spins opposed in 2/3 of the Fe–Fe pairs at 4.21 Å and none at 5.95 Å)", "energy_meV_per_magnetic_atom": -54}, {"order": "spins opposed in 2/3 of the Fe–Fe pairs at 4.21 Å and 1/3 at 5.95 Å", "energy_meV_per_magnetic_atom": -47}, {"order": "parallel spins", "energy_meV_per_magnetic_atom": 0}, {"order": "spins opposed in half of the Fe–Fe pairs at 4.21 Å and all at 5.95 Å", "energy_meV_per_magnetic_atom": 3.3}]}, "structure": {"cell": {"a": 5.948}, "sites": [["Ti", "4a", 0, 0, 0], ["Fe", "4c", 0.25, 0.25, 0.25], ["Cu", "4d", 0.75, 0.75, 0.75], ["Al", "4b", 0.5, 0.5, 0.5]], "relaxed_in": "r²SCAN", "starting_structure": "a calculated one from the Open Quantum Materials Database"}, "ground_state": {"method": "r²SCAN", "program": "dft", "energy_above_hull_meV_per_atom": 31}, "notes_on_the_results": {"notes": ["By their coarse meshes of k-points, the list's energies can be several meV off.", "Spins are opposed in 2/3 of the Fe–Fe pairs at 4.21 Å and in none at 5.95 Å. The spins form alternating (100) layers, 3.0 Å apart.", "This is the lowest state found from nine collinear starts. The list's distances and energies, per Fe, are from rougher runs with fewer k-points, on the structure relaxed from parallel spins. With the two compared states relaxed and with the full k-points, this state lies 54 meV per Fe below parallel spins. The list leaves out the state without moments, which lies at +315.", "In its magnetic order, a distortion strains the crystal by up to 0.3%, which is averaged out in the structure that is given."]}}